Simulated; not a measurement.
{"material": "amorphous Sb₂₉Ge₁₇Te₅₄", "family": "selector and phase-change alloys", "design": {"base": "Te", "second": "Ge", "second_percent": 17, "third": "Sb", "third_percent": 29, "fourth": null, "fourth_percent": 0}, "nominal_atomic_percent": {"Ge": 17.0, "Sb": 29.0, "Te": 54.0}, "method": "One cell of this glass, which learned potentials quenched from the melt and DFT then relaxed. One cell's values scatter about the glass's. The melts were cooled under a load, which was chosen to bring six trial glasses near their measured densities. So fast a quench leaves more disorder than a real glass has, and the composition may really crystallise or unmix. VASP then calculated the cells in r²SCAN+rVV10 at one k-point, without spin. A cell counts as relaxed if no force is over 0.15 eV/Å. A learned potential proposes how the ions follow a strain or a field, and directions in which it slides are pinned. That can leave one cell's modulus a fifth too high. The moduli are Voigt's averages, an upper bound. Neighbours are counted within 0.4 Å of the sum of their covalent radii but not across four-membered rings, and their means are over the atoms. The mean bond length averages each kind of bond's median. The formation energy is from the elements' crystals and molecules, whose runs had their own cutoff and k-meshes, with no correction. The electrons' responses are plain r²SCAN's. The spectrum is of independent electrons on a finer mesh, with the empty bands raised by HSE06's shift. Tauc's line is fitted where α is 100,000 to 400,000 per cm. The index is at 1550 nm, from that spectrum alone. The index leaves out the defects' absorption, below the Tauc gap or under 0.25 eV in r²SCAN. A nearly gapless cell's index can be a fifth from the others'.", "check_against_measurements": {"summary": "Against measurements on chalcogenide films and glasses, this method's mean error, and its root-mean-square error in a change, were: density 3% low and 4% (32 cases, and 1 with no value); Young's modulus 14% low and 20% (32 cases); index 7% high and 11% (18 cases); dielectric constant κ 4% high and 24% (8 cases, and 2 with no value); Tauc gap 22% low and 29% (27 cases). Over amorphous materials of all sorts, they were 1% high and 2% for 50 bond lengths, and 1% high and 13% for 53 coordination numbers. Between like materials the Tauc gap did no better than predicting no change. There were too few cases to judge dielectric constant κ. No formation energy or thermal conductivity was compared.", "properties": {"density": {"bar": "met", "least_change_taken_as_resolved": "10%"}, "Young's modulus": {"bar": "missed, with an error in a change of 20%, against a bar of 13% and 44% for predicting no change", "least_change_taken_as_resolved": "22%"}, "refractive index": {"bar": "missed, with an error in a change of 11%, against a bar of 3.5% and 22% for predicting no change", "least_change_taken_as_resolved": "13%"}, "mean bond length": {"bar": "missed, with an error in a change of 2.7% among films, against a bar of 2% and 22% for predicting no change", "least_change_taken_as_resolved": "4%"}, "mean coordination number": {"bar": "missed, with an error in a change of 13% (15% among films), against a bar of 10% and 69% for predicting no change", "least_change_taken_as_resolved": "17%"}}, "failed": {"Tauc gap, between like materials": "an error in a change of 29%, against a bar of 9% and 24% for predicting no change"}}, "atoms_in_the_cell": {"Ge": 17, "Sb": 30, "Te": 55}, "density_g_per_cm3": 5.732, "youngs_modulus_gpa": 22.44, "mean_coordination": 2.863, "mean_bond_length_angstrom": 2.846, "formation_energy_ev_per_atom": 0.028, "bulk_modulus_gpa": 18.941, "shear_modulus_gpa": 8.614, "failures": [], "structure_from_the_learned_potential": {"cubic_cell_side_angstrom": 14.939, "positions_angstrom": {"Ge": [[1.677, 4.23, 9.518], [5.901, 13.607, 14.389], [8.633, 12.96, 4.309], [13.517, 3.541, 7.243], [3.224, 13.82, 5.195], [4.807, 3.959, 1.335], [11.088, 13.761, 10.034], [0.826, 7.527, 11.818], [7.363, 8.109, 8.064], [12.657, 13.105, 2.992], [13.091, 11.032, 10.877], [2.918, 4.137, 13.083], [3.246, 1.07, 8.607], [4.566, 2.16, 5.079], [7.269, 0.719, 0.68], [11.988, 3.32, 2.916], [9.308, 3.986, 13.827]], "Sb": [[6.782, 5.61, 4.232], [14.597, 2.387, 0.07], [0.345, 2.5, 5.155], [8.789, 0.678, 4.283], [0.803, 7.111, 7.718], [0.829, 9.262, 4.142], [3.256, 8.439, 8.409], [10.127, 7.971, 2.991], [11.121, 0.311, 6.192], [5.844, 9.511, 14.436], [12.831, 13.705, 14.051], [3.96, 11.26, 11.282], [13.952, 3.354, 11.875], [10.956, 7.605, 7.109], [12.025, 6.677, 14.328], [14.796, 14.551, 10.062], [7.395, 9.66, 10.315], [9.302, 7.333, 11.156], [7.669, 7.319, 0.041], [9.726, 14.742, 1.601], [4.947, 12.61, 3.48], [14.74, 10.276, 0.214], [2.056, 6.986, 1.066], [14.263, 9.575, 7.612], [5.601, 4.8, 8.203], [14.072, 5.082, 9.494], [1.257, 12.634, 6.578], [2.158, 14.574, 13.838], [5.815, 2.371, 12.341], [9.445, 2.155, 9.889]], "Te": [[3.949, 4.79, 3.636], [2.408, 13.33, 9.35], [5.805, 0.388, 3.03], [7.364, 3.455, 1.44], [10.746, 11.939, 11.845], [3.05, 2.273, 0.297], [1.777, 2.14, 11.18], [12.696, 9.166, 5.34], [5.417, 11.537, 8.951], [11.91, 1.064, 11.147], [11.023, 12.191, 5.071], [8.507, 1.49, 12.762], [3.288, 8.938, 2.694], [0.973, 6.199, 5.084], [6.691, 11.768, 5.574], [13.086, 0.923, 4.194], [5.203, 8.603, 11.78], [14.578, 4.007, 2.394], [8.712, 5.91, 8.647], [14.891, 14.574, 1.008], [0.732, 0.71, 7.406], [14.092, 8.082, 1.838], [7.043, 3.385, 6.103], [4.547, 6.029, 14.7], [10.405, 5.545, 1.493], [8.34, 12.24, 1.835], [8.889, 14.514, 8.821], [13.538, 9.048, 12.862], [4.87, 14.642, 12.113], [0.289, 12.085, 3.566], [7.344, 11.576, 13.268], [9.093, 9.69, 6.91], [13.011, 12.846, 8.499], [2.974, 10.318, 6.116], [10.893, 3.092, 7.235], [5.541, 7.352, 6.232], [13.186, 5.563, 5.428], [11.331, 4.928, 12.022], [11.72, 2.272, 0.354], [2.239, 8.766, 13.793], [12.091, 11.474, 0.735], [6.231, 2.259, 9.534], [12.448, 8.665, 9.597], [2.286, 0.842, 3.7], [10.002, 8.692, 14.011], [4.978, 14.892, 6.836], [3.536, 12.623, 0.362], [0.399, 5.263, 13.618], [3.321, 5.935, 10.589], [7.43, 5.598, 12.373], [7.385, 8.615, 2.735], [3.053, 3.731, 7.233], [9.766, 5.995, 4.969], [0.098, 12.648, 12.492], [1.602, 9.887, 10.244]]}}, "structure_relaxed_by_dft": {"cubic_cell_side_angstrom": 15.109, "positions_angstrom": {"Ge": [[1.757, 4.304, 9.651], [6.049, 13.818, 14.466], [8.811, 13.162, 4.289], [13.687, 3.519, 7.482], [3.259, 13.976, 5.231], [4.852, 4.019, 1.334], [11.335, 13.898, 10.106], [0.771, 7.561, 11.984], [7.35, 8.187, 8.26], [12.878, 13.311, 3.005], [13.352, 11.088, 11.031], [2.897, 4.24, 13.208], [3.294, 1.18, 8.666], [4.662, 2.051, 4.98], [7.368, 0.852, 0.533], [12.342, 3.575, 3.119], [9.368, 4.068, 14.02]], "Sb": [[6.648, 5.66, 4.228], [14.621, 2.442, 0.141], [0.348, 2.486, 5.368], [9.037, 0.734, 4.173], [0.663, 7.159, 7.817], [0.815, 9.318, 4.139], [3.163, 8.463, 8.518], [10.153, 8.079, 3.061], [11.274, 0.269, 6.198], [5.958, 9.722, 14.556], [13.07, 13.875, 14.154], [3.845, 11.381, 11.285], [14.21, 3.381, 12.108], [10.959, 7.613, 7.16], [12.047, 6.743, 14.525], [15.065, 14.592, 10.149], [7.529, 9.764, 10.543], [9.388, 7.432, 11.263], [7.742, 7.494, 0.077], [9.794, 14.872, 1.444], [5.112, 12.797, 3.574], [14.884, 10.346, 0.124], [2.064, 7.044, 1.051], [14.31, 9.676, 7.59], [5.683, 4.753, 8.306], [14.298, 5.142, 9.692], [1.307, 12.652, 6.558], [2.234, 14.714, 14.02], [5.871, 2.349, 12.294], [9.704, 2.134, 9.843]], "Te": [[3.894, 4.82, 3.61], [2.511, 13.424, 9.396], [5.94, 0.379, 3.029], [7.401, 3.543, 1.682], [11.013, 12.118, 11.979], [3.174, 2.342, 0.194], [1.826, 2.218, 11.336], [12.695, 9.124, 5.368], [5.308, 11.542, 8.974], [12.109, 1.089, 11.1], [11.215, 12.437, 5.109], [8.514, 1.562, 12.94], [3.254, 9.001, 2.731], [0.824, 6.179, 5.161], [6.892, 12.109, 5.705], [13.232, 1.05, 4.245], [5.269, 8.756, 11.947], [15.012, 4.016, 2.549], [8.717, 5.971, 8.822], [15.084, 14.765, 0.982], [0.796, 0.617, 7.509], [14.308, 8.143, 1.815], [7.061, 3.457, 6.126], [4.611, 6.106, 14.88], [10.455, 5.649, 1.566], [8.426, 12.35, 1.857], [9.106, 14.622, 8.916], [13.628, 9.111, 12.999], [4.864, 14.784, 12.214], [0.257, 12.211, 3.68], [7.535, 11.741, 13.395], [9.129, 9.741, 7.084], [13.261, 12.946, 8.576], [2.984, 10.34, 6.123], [10.993, 3.151, 7.341], [5.523, 7.383, 6.44], [13.256, 5.496, 5.609], [11.479, 4.898, 12.308], [11.845, 2.386, 0.586], [2.223, 8.825, 13.936], [12.25, 11.708, 0.722], [6.339, 2.142, 9.523], [12.567, 8.847, 9.64], [2.254, 0.829, 3.765], [10.093, 8.824, 14.184], [4.966, 0.021, 6.879], [3.707, 12.823, 0.355], [0.361, 5.325, 13.844], [3.354, 6.073, 10.72], [7.571, 5.741, 12.593], [7.437, 8.795, 2.759], [3.041, 3.775, 7.356], [9.712, 6.115, 5.031], [0.22, 12.774, 12.689], [1.508, 9.932, 10.33]]}}, "run_times": ["melt and quench on a learned NEP in LAMMPS, and an anneal on PET-MAD-S 1.6, 6 runs (98 to 102 atoms): 837 to 1,395 s each on 4 vCPUs (AMD EPYC).", "r²SCAN+rVV10 relaxation in VASP, 6 runs (98 to 102 atoms): 565 to 3,253 s each on 16 vCPUs (AMD EPYC, Intel Xeon).", "r²SCAN response to a field in VASP, with no result, 3 runs: 112 to 162 s each on 16 vCPUs (AMD EPYC).", "r²SCAN+rVV10 elastic constants in VASP, 6 runs (98 to 102 atoms): 1,382 to 2,054 s each on 16 vCPUs (AMD EPYC, Intel Xeon).", "HSE06 levels in VASP, 4 runs (98 to 102 atoms): 149 to 273 s each on 16 vCPUs (AMD EPYC, Intel Xeon).", "r²SCAN optical spectrum in VASP, 4 runs (98 to 102 atoms): 439 to 691 s each on 16 vCPUs (AMD EPYC, Intel Xeon).", "r²SCAN response to a field in VASP (98 atoms): 8,065 s on 16 vCPUs (AMD EPYC).", "r²SCAN+rVV10 force constants in VASP (98 atoms): 618 s on 16 vCPUs (AMD EPYC)."]}